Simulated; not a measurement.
{"film": "porous organosilicate glass (SiCOH) with two methyl groups to three Si", "gas": "NH₃", "method": "Plane-wave PAW DFT in VASP 6.6.1, at Γ, in fixed periodic cells with one neutral molecule or atom of the gas. The learned potential PET-MAD-S 1.6, with D3, proposed the sites and paths, and chose the optimiser's steps. Any structure here was then relaxed on r²SCAN+rVV10's own forces, with a cutoff of 400 eV and VASP's standard PAW datasets for most non-metals. Those settings also gave the vibrations, and leave multiple bonds such as N₂'s about 1% too long. Energies are single points at those structures, with more accurate datasets and a cutoff of 600 eV, in r²SCAN+rVV10, rev-vdW-DF2, PBE0-D3(BJ) and r²SCAN. The last lacks long-range dispersion, and any of them may prefer another site or path than the first's. Spin is assumed to be absent. Energies have no zero-point or thermal term, unless they say so.", "cells": "The film is modelled by 5 periodic cells, with no surface, which were chosen from 12 for a low energy and a wide gap. Each was built from chosen groups, with no dangling bond, by Wooten, Winer and Weaire's bond switching on our own rough springs, at a chosen 1.12 g/cm³ and around a pore about 1 nm wide, so its chemistry is assumed, and a deposited film has more defects. The learned potential PET-MAD-S 1.6 then relaxed each, with or without a brief anneal, and kept whichever of 50 or more local disturbances lowered it, and r²SCAN+rVV10 relaxed it to zero stress. This case tried 5 of them, with their atoms relaxed again in VASP.", "check_against_measurements": "This case has no verdict of its own. r²SCAN+rVV10's medians, with zero-point energy, were compared with measurements by marks that were set beforehand. Plain, melt-quenched amorphous SiO₂ passes, against silica glass. For He, Ne, H₂, O₂, Ar and N₂ the barriers to diffusion are off by 0.11 eV (14%) on average, and the permeabilities, at 200 to 1,000 °C, by a factor of 5. With Kr too, the permeabilities' activation energies are off by 0.16 eV (19%). Ar's barriers are too high, and O₂'s and N₂'s too low. SiO₂ of ordinary density that was built by bond switching is too open: its permeabilities are about 30 times too high, and their activation energies just miss their mark of 25%. A looser set of four barriers to diffusion, whose real films may differ from these cells, is off by 44%, and misses its mark of 35%. He's in amorphous ZrSiO₄ is within 1%, and water's is too low by under 10% in SiO₂ and by about a quarter in porous SiCOH, but H₂'s in hydrogenated carbon is six times too high. Against membranes that probably have pores or defects, with no mark, the activation energies of He and H₂ in SiC:H are six to eight times too high, and in the most methylated SiCOH, He's is about 20% too high and CO₂'s a third of the measured one. So a deposited film may pass a gas far more easily than these cells do.", "known_errors": "These are of the barrier to permeation in r²SCAN+rVV10, with percentages of the values' mean size. A case's cells scatter by 0.42 eV (37%) on average, as a standard deviation, so a median of five is itself rough. In cells of 22 films, nearly all of light elements, eight k-points or single points in a second code (our DFT code) each moved it by under 0.01 eV (under 1%) on average. Relaxing at the final settings moved it by 0.02 eV (1%), mostly through one cell that fell by a fifth. In the learned potential, eight copies of the cell with one molecule lowered it by 0.04 eV (3%) on average, and by up to 0.12 eV, in the 20 that converged. A harder search from another seed gave the same value, to 0.03 eV, in 24 of 28 cells, a lower one in two, a higher one in one, and no path in one. ", "film_alone": {"atoms_in_a_cell": {"Si": 27, "C": 18, "O": 45, "H": 54}, "density_g_per_cm3": 1.32, "median_gap_at_Γ_eV": {"r²SCAN+rVV10": 6.24, "rev-vdW-DF2": 5.26, "PBE0-D3(BJ)": 7.77, "r²SCAN": 6.38}}, "definitions": "A cell's path is the lowest that was found on which the gas can go on without end, in any one direction, through the periodic film. A window is a narrow place between two voids, and a top is a maximum of the energy along a path. The barrier to permeation is the highest top's energy minus the free gas's, and is negative where the whole path lies below that. The barrier to diffusion is that top's energy minus the cell's lowest site's, for a gas that has come to equilibrium among the sites. The gas has to stay whole, with no new covalent bond, though it may bind to a metal's ion, and H₂O, NH₃, HF and H₂ to any cation. Nothing here includes pinholes, cracks, grain boundaries, pores wider than a cell or transport after a reaction, any of which can carry far more in a real film. The potential searched the windows, dropping any hop in which the gas reacts, and it alone shows that a path joins up. DFT converged those of its tops that could be the highest, and their rivals, and then relaxed to both sides of the highest. A ring is a loop of the film's bonds at that top. The gas is followed in straight lines from the top to the minima on both sides, and may cross the smallest ring well before or after the top, which counts only if that ring is still whole. A larger ring is also named if one was found around the gas at the top. A top's lowest vibration is taken for the one along the path, and is left out. The gas's vibrations are harmonic, with the film held. One whose force constant is negative or under 0.05 eV/Å² is listed as soft, and is raised to that wherever it's used. The film's strain energy is that of its atoms as they stand, with the gas taken away, minus the relaxed film's. Two of the film's atoms count as bonded up to 0.33 Å beyond their covalent radii's sum, but not a metal to a metal, Si or Ge, nor two cations that only share an edge. A bond is listed as broken or made only if their distance also changes by more than 0.5 Å.", "cells_with_a_value": 5, "doubts": ["Some of these results are doubtful; see the notes after them."], "median_barrier_to_permeation_eV": {"r²SCAN+rVV10": -0.22, "rev-vdW-DF2": -0.21, "PBE0-D3(BJ)": -0.23, "r²SCAN": -0.12}, "methods_with_dispersion_agree_on_that": {"on_the_sign": true, "spread_eV": 0.02, "as_a_percent_of_r²SCAN+rVV10's": 9}, "median_barrier_to_diffusion_eV": {"r²SCAN+rVV10": 0.19, "rev-vdW-DF2": 0.21, "PBE0-D3(BJ)": 0.17, "r²SCAN": 0.17}, "r²SCAN+rVV10's_medians_with_the_gas's_zero-point_energy_eV": {"permeation": -0.19, "diffusion": 0.18}, "rough_permeability": {"about": "By transition-state theory at each cell's highest top alone: (kT/h) × (q_top/q_gas) × exp(−E/kT) × L²/(3V) ÷ RT. E is the barrier to permeation with no zero-point energy, L the path's repeat and V the cell's volume. q_top is the partition function of the gas's vibrations there, less the lowest, and q_gas the free ideal gas's in a unit volume, both from the bottoms of their wells. Every method takes r²SCAN+rVV10's vibrations. For a dilute gas, the flux through a film is this times the difference in pressure, divided by the thickness. It leaves out other paths and tops, tunnelling, the film's own motion and any change in the film on heating. It's therefore uncertain by a power of ten at best, and by many where the barrier is high, the film is cold or the cells differ.", "median_log10_of_mol_per_m_s_Pa": {"25 °C": {"r²SCAN+rVV10": -11.0, "rev-vdW-DF2": -11.3, "PBE0-D3(BJ)": -11.1, "r²SCAN": -13.1}, "200 °C": {"r²SCAN+rVV10": -12.1, "rev-vdW-DF2": -12.3, "PBE0-D3(BJ)": -12.1, "r²SCAN": -13.4}, "400 °C": {"r²SCAN+rVV10": -12.5, "rev-vdW-DF2": -12.7, "PBE0-D3(BJ)": -12.5, "r²SCAN": -13.4}}, "r²SCAN+rVV10's_in_each_cell": {"25 °C": [-11.8, -11.0, -10.8, -11.8, -9.9], "200 °C": [-12.4, -12.1, -11.8, -12.3, -11.2], "400 °C": [-12.6, -12.5, -12.2, -12.5, -11.7]}}, "by_cell": {"cell 1": {"search": "The potential tried 76 windows and relaxed 108 hops among 148 sites, in 33,732 force calls. The path repeats after 13.3 Å. DFT was run at 6 of its 15 tops, and at 10 of rival paths.", "highest_top": {"energy_above_the_free_gas_eV": {"r²SCAN+rVV10": -0.16, "rev-vdW-DF2": -0.13, "PBE0-D3(BJ)": -0.17, "r²SCAN": -0.05}, "r²SCAN+rVV10": {"it_is": "a converged saddle", "zero-point_energy_above_the_free_gas's_eV": 0.04, "gas's_wavenumbers_per_cm": [70, 80, 120, 140, 220, 1030, 1640, 1650, 3450, 3570, 3570], "gas's_bonds_Å": [1.019, 1.019, 1.019], "nearest_contacts_Å": "H···H 2.35, H···H 2.38, H···H 2.47, H···H 2.55, H···H 2.56, H···H 2.80", "gas's_Bader_charge": 0.01, "from_its_centre_to_the_untouched_film's_nearest_atom_Å": 1.95, "film's_largest_move_Å": "H 1.33", "film's_strain_energy_eV": 0.06, "film's_bonds_changed": "none", "gas's_atoms_from_its_centre_Å": "N -0.01 -0.06 -0.03; H -0.28 -0.03 0.95; H 0.97 0.20 -0.07; H -0.53 0.69 -0.49", "film's_atoms_within_4_Å_of_that_centre": "H 1.71 -1.92 0.71; H 1.73 1.99 -1.38; H -2.45 1.35 1.04; H -3.06 0.38 -0.32; H 2.06 0.48 -2.28; H -2.29 -2.51 0.29; H 2.26 0.65 2.53; C 2.26 1.56 -2.24; C -3.34 1.10 0.45; H -0.99 1.94 2.81; C 2.64 -2.42 0.98; H -1.74 -2.87 1.93"}}, "barrier_to_diffusion_eV": {"r²SCAN+rVV10": 0.22, "rev-vdW-DF2": 0.23, "PBE0-D3(BJ)": 0.21, "r²SCAN": 0.17}}, "cell 2": {"search": "The potential tried 77 windows and relaxed 87 hops among 117 sites, in 30,798 force calls. The path repeats after 13.3 Å. DFT was run at 8 of its 8 tops, and at 0 of rival paths.", "highest_top": {"energy_above_the_free_gas_eV": {"r²SCAN+rVV10": -0.24, "rev-vdW-DF2": -0.22, "PBE0-D3(BJ)": -0.23, "r²SCAN": -0.12}, "r²SCAN+rVV10": {"it_is": "the highest of a few structures that were relaxed across the path, as no saddle converged near the proposed one", "zero-point_energy_above_the_free_gas's_eV": 0.05, "gas's_wavenumbers_per_cm": [60, 110, 180, 200, 230, 1060, 1650, 1650, 3440, 3550, 3570], "gas's_bonds_Å": [1.019, 1.019, 1.021], "nearest_contacts_Å": "H···H 2.29, H···H 2.37, H···H 2.62, H···O 2.64, H···H 2.65, H···H 2.76", "gas's_Bader_charge": 0.01, "from_its_centre_to_the_untouched_film's_nearest_atom_Å": 2.45, "film's_largest_move_Å": "H 0.33", "film's_strain_energy_eV": 0.03, "film's_bonds_changed": "none", "gas's_atoms_from_its_centre_Å": "N 0.03 -0.05 0.03; H -0.29 -0.33 -0.89; H -0.79 0.25 0.55; H 0.60 0.78 -0.11", "film's_atoms_within_4_Å_of_that_centre": "H -1.46 -2.01 0.84; H 1.46 1.31 -2.17; H 2.15 -0.32 -1.96; H -2.99 -1.18 0.48; H -1.02 2.96 1.04; C 1.93 0.47 -2.69; C -2.52 -2.16 0.62; H 0.56 -1.98 2.80; O -0.47 -0.87 -3.47; H 3.14 2.06 -0.44; O -2.04 -2.50 -2.17"}}, "barrier_to_diffusion_eV": {"r²SCAN+rVV10": 0.2, "rev-vdW-DF2": 0.21, "PBE0-D3(BJ)": 0.21, "r²SCAN": 0.18}, "the_step_across_that_top_in_r²SCAN+rVV10": {"gas's_move_Å": 6.1, "film's_largest_move_Å": 0.2, "smallest_ring_found_that_the_gas_passes_through": "our search found none, but can miss a large one", "top_above_the_minima_on_its_two_sides,_at_the_relaxations'_settings_eV": [0.19, 0.01]}}, "cell 3": {"search": "The potential tried 74 windows and relaxed 83 hops among 98 sites, in 33,793 force calls. The path repeats after 12.9 Å. DFT was run at 6 of its 6 tops, and at 6 of rival paths.", "highest_top": {"energy_above_the_free_gas_eV": {"r²SCAN+rVV10": -0.22, "rev-vdW-DF2": -0.21, "PBE0-D3(BJ)": -0.23, "r²SCAN": -0.13}, "r²SCAN+rVV10": {"zero-point_energy_above_the_free_gas's_eV": 0.03, "gas's_wavenumbers_per_cm": ["soft", 80, 100, 120, 200, 1060, 1640, 1650, 3450, 3560, 3570], "gas's_bonds_Å": [1.018, 1.019, 1.019], "nearest_contacts_Å": "N···H 2.60, H···O 2.63, H···O 2.79, H···Si 3.26, H···O 3.42, N···C 3.49", "gas's_Bader_charge": 0.01, "from_its_centre_to_the_untouched_film's_nearest_atom_Å": 2.65, "film's_largest_move_Å": "H 0.08", "film's_strain_energy_eV": 0.01, "film's_bonds_changed": "none", "gas's_atoms_from_its_centre_Å": "N 0.04 -0.05 0.03; H -0.80 -0.46 -0.36; H -0.28 0.69 0.66; H 0.52 0.42 -0.74", "film's_atoms_within_4_Å_of_that_centre": "H 1.52 -1.21 1.83; O -1.17 -0.39 3.07; O -2.67 1.24 1.62; C 1.49 -1.38 2.91; Si -0.23 -1.68 3.43; Si -2.67 0.13 2.81; H 1.89 -0.50 3.41"}}, "barrier_to_diffusion_eV": {"r²SCAN+rVV10": 0.15, "rev-vdW-DF2": 0.11, "PBE0-D3(BJ)": 0.13, "r²SCAN": 0.09}, "the_step_across_that_top_in_r²SCAN+rVV10": {"gas's_move_Å": 4.1, "film's_largest_move_Å": 0.2, "smallest_ring_found_that_the_gas_passes_through": "our search found none, but can miss a large one", "top_above_the_minima_on_its_two_sides,_at_the_relaxations'_settings_eV": [0.12, 0.04]}}, "cell 4": {"search": "The potential tried 73 windows and relaxed 72 hops among 124 sites, in 31,121 force calls. The path repeats after 18.2 Å. DFT was run at 6 of its 6 tops, and at 5 of rival paths.", "highest_top": {"energy_above_the_free_gas_eV": {"r²SCAN+rVV10": -0.16, "rev-vdW-DF2": -0.11, "PBE0-D3(BJ)": -0.16, "r²SCAN": -0.02}, "r²SCAN+rVV10": {"zero-point_energy_above_the_free_gas's_eV": 0.04, "gas's_wavenumbers_per_cm": [70, 100, 120, 140, 220, 1050, 1640, 1650, 3440, 3560, 3570], "gas's_bonds_Å": [1.018, 1.019, 1.02], "nearest_contacts_Å": "H···H 2.25, H···H 2.30, N···H 2.42, H···H 2.47, H···H 2.61, N···H 2.70", "gas's_Bader_charge": 0.01, "from_its_centre_to_the_untouched_film's_nearest_atom_Å": 1.75, "film's_largest_move_Å": "H 1.29", "film's_strain_energy_eV": 0.13, "film's_bonds_changed": "none", "gas's_atoms_from_its_centre_Å": "N -0.02 -0.07 0.01; H -0.67 0.40 -0.62; H -0.03 0.46 0.88; H 0.91 0.07 -0.38", "film's_atoms_within_4_Å_of_that_centre": "H -2.01 -0.99 1.01; H -0.18 -2.68 0.64; H 1.05 1.07 -2.45; H -0.49 2.42 1.90; H 2.38 1.73 -1.47; H -1.92 1.48 2.37; C 1.64 1.97 -2.25; C -3.09 -1.16 1.08; C -1.49 2.48 2.33; C -0.45 -3.65 1.09; H -3.58 -0.22 1.37; O 0.66 3.78 -0.19; Si 0.59 3.41 -1.79; O -0.97 3.11 -2.17; O -3.54 -0.62 -1.70; H -0.91 -2.28 -3.15"}}, "barrier_to_diffusion_eV": {"r²SCAN+rVV10": 0.19, "rev-vdW-DF2": 0.22, "PBE0-D3(BJ)": 0.17, "r²SCAN": 0.18}, "the_step_across_that_top_in_r²SCAN+rVV10": {"gas's_move_Å": 4.4, "film's_largest_move_Å": 2.1, "smallest_ring_found_that_the_gas_passes_through": "our search found none, but can miss a large one", "top_above_the_minima_on_its_two_sides,_at_the_relaxations'_settings_eV": [0.08, 0.16]}}, "cell 5": {"search": "The potential tried 73 windows and relaxed 109 hops among 88 sites, in 37,468 force calls. The path repeats after 17.5 Å. DFT was run at 11 of its 11 tops, and at 0 of rival paths. It found a dip beside the highest, and so searched on beyond that.", "highest_top": {"energy_above_the_free_gas_eV": {"r²SCAN+rVV10": -0.27, "rev-vdW-DF2": -0.26, "PBE0-D3(BJ)": -0.27, "r²SCAN": -0.14}, "r²SCAN+rVV10": {"it_is": "the highest of a few structures that were relaxed across the path, as no saddle converged near the proposed one", "zero-point_energy_above_the_free_gas's_eV": 0.04, "gas's_wavenumbers_per_cm": ["soft", 90, 110, 150, 260, 1060, 1640, 1660, 3440, 3560, 3570], "gas's_bonds_Å": [1.019, 1.019, 1.019], "nearest_contacts_Å": "H···O 2.36, H···H 2.46, H···H 2.50, H···O 2.52, H···H 2.81, H···C 2.95", "gas's_Bader_charge": 0.0, "from_its_centre_to_the_untouched_film's_nearest_atom_Å": 2.69, "film's_largest_move_Å": "H 0.17", "film's_strain_energy_eV": 0.01, "film's_bonds_changed": "none", "gas's_atoms_from_its_centre_Å": "N 0.02 0.07 0.00; H -0.82 -0.06 -0.56; H 0.73 -0.54 -0.39; H -0.20 -0.32 0.92", "film's_atoms_within_4_Å_of_that_centre": "H -0.75 2.31 -1.34; H 1.51 -1.27 2.40; O -3.11 0.46 -0.73; H 1.34 -2.67 1.34; O -1.36 -1.80 2.61; C -1.61 2.47 -2.00; C 1.35 -2.36 2.38; O -3.12 -1.77 0.60; H -1.49 1.83 -2.88; Si -3.17 2.03 -1.13; H 1.66 -1.28 -3.34; Si -2.91 -1.59 2.20"}}, "barrier_to_diffusion_eV": {"r²SCAN+rVV10": 0.14, "rev-vdW-DF2": 0.12, "PBE0-D3(BJ)": 0.13, "r²SCAN": 0.11}, "the_step_across_that_top_in_r²SCAN+rVV10": {"gas's_move_Å": 0.8, "film's_largest_move_Å": 0.1, "top_above_the_minima_on_its_two_sides,_at_the_relaxations'_settings_eV": [0.0, 0.0]}}}, "notes_on_the_results": {"doubts": ["The relaxations from the two sides of cell 1's highest top ended in about the same place, so DFT hasn't shown what it joins.", "In cell 1, r²SCAN+rVV10 confirmed no saddle at 1 of the path's tops, and slid well aside and below the proposal there, so the value may be too low.", "The search in cell 1 stopped at its limit, so a lower path is more likely to have been missed there.", "In cell 4, r²SCAN+rVV10 confirmed no saddle at 3 of the path's tops, and slid well aside and below the proposal there, so the value may be too low."]}, "run_times": ["r²SCAN+rVV10 relaxation and vibrations of the free gas, in VASP (4 atoms): 650 s on 16 vCPUs (Intel Xeon).", "single points in r²SCAN+rVV10, then rev-vdW-DF2, then r²SCAN, then PBE0-D3(BJ), in VASP, 16 runs (4 to 148 atoms): 165 to 2,707 s each on 16 vCPUs (AMD EPYC, Intel Xeon).", "r²SCAN+rVV10 relaxation of the film alone, in VASP, 7 runs (144 atoms): 348 to 1,378 s each on 16 vCPUs (AMD EPYC, Intel Xeon).", "the search for sites and paths with the learned potential PET-MAD-S 1.6, 5 runs (148 atoms): 6,294 to 10,371 s each on 16 vCPUs (AMD EPYC).", "r²SCAN+rVV10 relaxation of the gas at a site, in VASP, 20 runs (148 atoms): 226 to 1,714 s each on 16 vCPUs (AMD EPYC, Intel Xeon).", "r²SCAN+rVV10 search for the saddle at a top, in VASP, 59 runs (148 atoms): 509 to 4,394 s each on 16 vCPUs (AMD EPYC, Intel Xeon).", "r²SCAN+rVV10 relaxations from both sides of the highest top, in VASP, 5 runs (148 atoms): 607 to 2,499 s each on 16 vCPUs (AMD EPYC, Intel Xeon).", "single points in r²SCAN+rVV10, in VASP, 10 runs (144 atoms): 332 to 712 s each on 16 vCPUs (AMD EPYC, Intel Xeon).", "r²SCAN+rVV10 vibrations of the gas in the held film, in VASP, 10 runs (148 atoms): 1,109 to 2,643 s each on 16 vCPUs (AMD EPYC, Intel Xeon)."]}